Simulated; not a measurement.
{"formula": "Li2EuGeO2S2", "space_group": "C2", "property": "relaxed structure and formation energy", "method": {"name": "r²SCAN", "program": "dft", "known_error": "On compounds other than oxides and halides in our tests, it missed measured formation enthalpies by 0.06 eV per atom and volumes by 1.6% on average. Its competing phases and elements may have used any of our builds. Put on one zero, their energies agreed within 0.13 meV per atom in nine of ten, but about one magnetic run in fifty ended in another state."}, "notes": ["A learned potential took the relaxation's first steps, and DFT finished it. No distortion of lower symmetry was looked for, except any that an order of spins or orbitals brings, so the crystal may be unstable against one.", "The hull is built from a list of measured and predicted phases of these elements, in the same method. Most of those were relaxed by a learned potential and then loosely by DFT, which in a few left the potential's cell as it was.", "Our list of phases has no other structure of this formula, so none was compared.", "r²SCAN can make the volume of a compound of divalent Eu 5% too small.", "r²SCAN can choose the wrong magnetic order, or give one to a crystal that really has none."], "caution": "Some of these results are doubtful; see the notes after them.", "values": {"formation_energy_eV_per_atom": -1.873, "energy_above_hull_meV_per_atom": 78, "cohesive_energy_eV_per_atom": 4.47, "band_gap_eV": 0.84, "gap_is_direct": false, "least_direct_gap_eV": 0.88, "density_g_per_cm3": 4.19, "volume_Å3_per_atom": 16.59, "magnetic_order": "ferromagnetic", "kind_of_order_is_decided_in_this_method": false, "net_moment_μB_per_formula_unit": 7.0, "dimensions_of_bonding": 3, "is_polar": true, "nearest_neighbours_Å": {"Ge–O": 1.77, "Li–O": 1.94, "Ge–S": 2.21, "Eu–O": 2.46}, "neighbours": {"Li": "2 O at 1.94 and 2.00 Å (120° apart) and 2 S at 2.52 and 2.68 Å [LiO₂S₂, with angles of 81 to 131°]", "Eu": "2 O at 2.46 Å (127° apart) and 4 S (2 at 2.93 and 2 at 3.08 Å) [distorted EuO₂S₄ trigonal prism; 2 more S at 3.91 Å]", "Ge": "2 O at 1.77 Å (112° apart) and 2 S at 2.21 Å [GeO₂S₂ tetrahedron]", "O": "1 Ge at 1.77 Å, 2 Li at 1.94 and 2.00 Å and 1 Eu at 2.46 Å", "S": "1 Ge at 2.21 Å, 2 Li at 2.52 and 2.68 Å and 2 Eu at 2.93 and 3.08 Å"}, "shortest_distances_of_other_pairs_Å": {"Li–Ge": 3.02, "Li–Eu": 3.26, "Li–Li": 3.41, "Eu–Ge": 3.59}, "lowest_mixture_of_other_formulas": [{"formula": "Li2GeO3", "space_group": "C2/c", "share_of_atoms": 0.5, "formation_energy_eV_per_atom": -2.133, "structure_is_by_analogy": true}, {"formula": "Li2EuGeS4", "space_group": "I-42m", "share_of_atoms": 0.25, "formation_energy_eV_per_atom": -1.415, "structure_is_from": "the Materials Project"}, {"formula": "LiEu4S5", "space_group": "I4/m", "share_of_atoms": 0.208, "formation_energy_eV_per_atom": -2.265, "structure_is_by_analogy": true}, {"formula": "Eu2GeS4", "space_group": "P2_1", "share_of_atoms": 0.036, "formation_energy_eV_per_atom": -1.595, "structure_is_from": "the Materials Project"}, {"formula": "Ge", "share_of_atoms": 0.005}], "energy_above_that_mixture_meV_per_atom": 78}, "structure": {"cell": {"a": 9.419, "b": 5.593, "c": 5.833, "beta": 120.25}, "sites": [["Li", "4c", 0.2432, 0, 0.6618], ["Eu", "2a", 0, 0.9265, 0], ["Ge", "2b", 0, 0.5515, 0.5], ["O", "4c", 0.1323, 0.7283, 0.4365], ["S", "4c", 0.1426, 0.3195, 0.8501]], "relaxed_in": "r²SCAN", "before_relaxation": {"source": "a calculated one from the Open Quantum Materials Database", "space_group": "C2", "cell": {"a": 9.312, "b": 5.657, "c": 5.746, "beta": 122.32}, "sites": [["Li", "4c", 0.2481, 0, 0.676], ["Eu", "2a", 0, 0.9334, 0], ["Ge", "2b", 0, 0.555, 0.5], ["O", "4c", 0.1318, 0.7315, 0.4308], ["S", "4c", 0.1475, 0.3167, 0.8582]]}}, "notes_on_the_results": {"notes": ["Through its 2 O and 2 S, Li shares edges with 2 Eu, and corners with 4 Li (Li–O/S–Li 120 to 134°), 2 Eu and 4 Ge. Through its 2 O and 4 S, Eu shares edges with 4 Li, and corners with 4 Li, 4 Eu (Eu–S–Eu 131°) and 6 Ge. Through its 2 O and 2 S, Ge shares corners with 8 Li and 6 Eu.", "The formation energy is relative to bcc Li, distorted bcc Eu (antiferromagnetic in r²SCAN), diamond Ge, O₂ molecules and orthorhombic S₈.", "The Li₂GeO₃ in the mixture lies 5 meV per atom below a measured form, which is in space group Cmc2_1 (COD 8103600).", "The magnetic order is undecided, since the lowest states are too close to rank with confidence.", "The gap depends on the order: in r²SCAN and on the same k-points, another state, with opposed spins and no net moment, has a gap that is 0.10 eV wider.", "The band gap is indirect, from the zone-boundary point k = (1, 0, −0.5) to the zone-boundary point k = (1, 0, 0). Both edges of the gap belong to the majority spin. The least direct gap within one spin lies at the zone-boundary point k = (1, 0, 0). r²SCAN puts europium's filled 4f states too high, so the real gap may be much wider than r²SCAN's. Here k is in the reciprocal axes of the conventional cell."]}, "run_times": {"relaxation_and_ground_state": ["The learned potential PET-OMat, first guess at the structure, which DFT may not use (8 atoms): 8 s on 4 vCPUs (Intel Xeon).", "r²SCAN single point, 8 runs (spin-polarised): from 14 s (8 atoms, 72 k-points) to 28 s (16 atoms, 60 k-points, light settings) on 4 vCPUs (Intel Xeon), summing to 2.9 min.", "r²SCAN single point, 5 runs (spin-polarised): from 6 s (16 atoms, 64 k-points, light settings) to 22 s (8 atoms, 294 k-points) on 16 vCPUs, summing to 72 s.", "r²SCAN relaxation (8 atoms, 135 k-points, spin-polarised, 6 steps): 26 s on 16 vCPUs (Intel Xeon).", "r²SCAN single point with band energies, 2 runs (8 atoms, 294 k-points, spin-polarised): 17 s (bands at 20 k-points) and 25 s (bands at 267 k-points) on 16 vCPUs (Intel Xeon).", "Together these used 49 vCPU-minutes."]}}